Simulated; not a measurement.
{"formula": "TmAgGe", "space_group": "P-62m", "property": "Bader charges", "method": {"name": "r²SCAN, with Bader's analysis of the density", "program": "our DFT code", "known_error": "In our tests on ten compounds of lanthanides with 4f in the core, our DFT code's charge on the lanthanide was 0.03 to 0.08 e higher than VASP's, and no other element's differed by more."}, "notes": ["Sites are numbered by element in the order of the structure's list, and are given only where an element's atoms differ by 0.05 e or more.", "A Bader charge is not an oxidation state: in a salt it's usually smaller, and in an alloy it also counts how the atoms share the space.", "Our own script averages the atoms' charges, and gives any maximum of the density on a bond between two like atoms of a non-metal or metalloid to those atoms.", "Electrons between the atoms, as in an electride, count as an atom's unless the density has a maximum there.", "The remaining notes are on the crystal's structure and ground state.", "Tm is calculated as trivalent, with its 4f electrons held in the core, so their moment and levels are left out. Its PAW file is pslibrary's, regenerated with an added f projector that was set by agreement with VASP."], "caution": "The crystal's structure or ground state is in some doubt; see the notes after the results.", "structure": {"cell": {"a": 7.056, "c": 4.148}, "sites": [["Tm", "3f", 0.4157, 0, 0], ["Ag", "3g", 0.7477, 0, 0.5], ["Ge", "1a", 0, 0, 0], ["Ge", "2d", "1/3", "2/3", 0.5]], "relaxed_in": "r²SCAN", "starting_structure": "a calculated one from the Materials Project"}, "values": {"mean_charges_e": {"Tm": 1.61, "Ag": -0.46, "Ge": -1.15}, "charges_of_unlike_sites_e": {"Ge1": -0.81, "Ge2": -1.32}, "mean_basin_volumes_Å3": {"Tm": 16.0, "Ag": 20.5, "Ge": 23.1}}, "ground_state": {"method": "r²SCAN", "program": "our DFT code", "energy_above_hull_meV_per_atom": 0, "magnetic_order_without_4f_moments": "none"}, "notes_on_the_results": {"notes": ["The remaining notes are on the crystal's structure and ground state.", "Learned potentials relaxed some other structures of this formula and put them higher, and DFT didn't calculate them, so one may still be lower."]}, "run_times": {"this_property": ["Our DFT code, r²SCAN single point with Bader charges (9 atoms, 588 k-points): 35 s on 4 vCPUs (AMD EPYC)."]}}